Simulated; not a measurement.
{"material": "A free film of polar orthorhombic (Pca2₁) Hf0.5Zr0.5O2 with (010) faces, 8 layers of cations thick, at its crystal's own lattice, bare", "series": ["A free film of polar orthorhombic (Pca2₁) Hf0.5Zr0.5O2 with (010) faces, at its crystal's own lattice, bare. What changes is the thickness.", "A free film of a compound in the phase polar orthorhombic (Pca2₁) with (010) faces, 8 layers of cations thick, at its crystal's own lattice, bare. What changes is the compound.", "A free film of Hf0.5Zr0.5O2 with faces that come from the fluorite cube's {100}, 8 layers of cations thick, at its crystal's own lattice, bare. What changes is the phase and its face.", "A free film of polar orthorhombic (Pca2₁) Hf0.5Zr0.5O2 with (010) faces, 8 layers of cations thick, bare. What changes is the strain.", "A free film of polar orthorhombic (Pca2₁) Hf0.5Zr0.5O2 with (010) faces, 8 layers of cations thick, at its crystal's own lattice, with both faces ended alike. What changes is the ending."], "method": "Plane-wave PAW DFT in VASP 6.6.1, with static nuclei and a 600 eV cutoff, on a neutral periodic film of Zr8Hf8O32 with 14 Å of vacuum and a dipole correction. It was cut from the crystal's r²SCAN+rVV10 structure (indexed on a cell of 5.248, 5.039 and 5.061 Å at 90.0°, 90.2° and 90.0°), with a face of 5.061 × 5.248 Å at 90.2°. Hf and Zr fill alternate planes, which cross the film. Energies are on a 2×2 k-mesh that is shifted off Γ. Levels are on a 2×2 one with Γ, which can miss a band's edge, and so are HSE06's energies, as differences from r²SCAN+rVV10's. One-shot HSE06 is HSE06's energy and levels on r²SCAN+rVV10's orbitals, without self-consistency. There is no vibrational energy, substrate or electrode. The learned potential PET-MAD, with an electrostatic term of ours, relaxed 165 arrangements of a face on 1 cut between the layers of cations, with the inside held, and then 28 whole films. It also relaxed 34 starts made from the forms that like films take at another thickness or strain, in a smaller cell or in a like compound, or from its own with Hf and Zr exchanged. With steps from PET-MAD, r²SCAN+rVV10 relaxed 3 structures, and this is the lowest that keeps the phase. The others ended +0.13 and -0.41 eV from it. No larger cell was searched, and no other phase unless this film or a like one fell into it. Every atom was free, with no symmetry. The other functionals' values are single points on that structure and on its crystal's. By our own marks, a film keeps its phase if at most a twentieth of its middle layers' bonds break, as few are new, and as vectors they lie within 0.35 Å of the crystal's on average. A bond that moves by over 1.2 Å counts as broken.", "known_errors": ["r²SCAN+rVV10's bare surface energies, as means over Wulff shapes, against 17 measured on oxides, nearly all by calorimetry on powders: 28% off on average (our mark is 25%), and 7 are too large in size; the changes between them are 79% off (mark 50%), and 37 of 49 go the right way. This missed our marks. The measurements disagree too: monoclinic ZrO2 has 3.45 J/m² by its heat of solution (Radha et al., 2009), and 1.93 by that of adsorbing water (Drazin and Castro, 2015).", "r²SCAN+rVV10's shifts of the outer atoms, against 18 from diffraction on TiO2, Al2O3, MgO and ZnO: 64% off on average (our mark is 40%), and 12 are too large in size; 16 of 18 have the right sign. This missed our marks.", "The crystals' ionisation energies in HSE06, one-shot or self-consistent, against 9 from photoemission on oxides and GaN: 7% off on average (our mark is 10%), and 3 are too large in size; the changes between them are 71% off (mark 50%), and 24 of 27 go the right way. This missed our marks.", "A search with twice the effort, from another seed, found a lower form, by over 0.02 J/m², in 0 of 40 bare films that keep their phase. The largest gain was 0.00 J/m², or 0% of their mean surface energy.", "The records give the forms so found, but a film with no such start may have missed as much.", "In PBEsol, Quantum ESPRESSO's energies for each area differ from VASP's by 1.1% on average, in 82 of our bare films.", "On average over the 306 of our bare Hf0.5Zr0.5O2 films that had both, one-shot HSE06 differs from self-consistent HSE06 by 0.2% in the energy for each area, +0.05 eV (+0.6%) in the ionisation energy and +0.13 eV (+2.4%) in the gap."], "doubts": ["Some of these results are doubtful; see the notes after them."], "thickness_at_the_crystal's_density_nm": 2.02, "r²SCAN+rVV10_phase": "Of the 68 bonds that its middle has as cut, it has broken 0, and it has made 0 new. As vectors they lie 0.04 Å from the crystal's. The coordination there is 6.8. So it keeps its phase. It is only metastable, as another film that was found lies 0.41 eV a cell (26 meV per cation) lower in r²SCAN+rVV10, at the same lattice. Of the 72 bonds that that one's middle has as cut, it has broken 26, and it has made 8 new. As vectors they lie 1.02 Å from the crystal's. The coordination there is 6.8. So it has left its phase, as it was cut. Of the compound's crystals that we calculated, each turned and strained to fit, the nearest to its middle is monoclinic (P2₁/c), with the atoms a root-mean-square 0.03 Å off, and the next is non-polar orthorhombic (Pbcn), at 0.42 Å.", "energies": {"about": "The film's energy over that of its crystal, for the area of its two faces, so it's their mean.", "surface_energy_J_per_m2": {"r²SCAN+rVV10": 2.202, "r²SCAN": 1.962, "PBEsol": 1.805, "LDA": 2.023, "one-shot HSE06": 1.833, "HSE06": 1.829, "spread_as_percent_of_the_main_value": 18}, "the_compound's_usual_phase": "monoclinic (P2₁/c)", "the_film's_energy_over_that_phase's_crystal_meV_per_cation": {"r²SCAN+rVV10": 495.0, "r²SCAN": 461.2, "PBEsol": 429.3, "LDA": 462.6, "one-shot HSE06": 446.0, "HSE06": 445.4}, "its_own_crystal's_part_of_that_meV_per_cation": {"r²SCAN+rVV10": 38.7, "r²SCAN": 54.6, "PBEsol": 55.2, "LDA": 43.3, "one-shot HSE06": 66.1, "HSE06": 66.5}}, "r²SCAN+rVV10_stress": {"about": "The film's stress beyond its crystal's, as the mean of its two faces. It's positive where a face would shrink, and x is along the cell's first axis.", "surface_stress_N_per_m": {"xx": -2.23, "yy": 1.11, "xy": -0.09}}, "r²SCAN+rVV10_polarisation": {"cations'_mean_shift_against_the_anions_along_x_y_and_the_normal_A": {"in_the_crystal": [-0.288, 0.015, 0.0], "in_the_film's_middle": [-0.295, 0.013, 0.0]}, "about_that_shift": "The film's is the crystal's, plus the mean change in each middle cation's offset from the centre of the 8 anions that are its nearest in the unstrained crystal.", "that_shift_in_the_middle_along_the_crystal's_as_percent_of_it": 102}, "levels_eV": {"the_top's_vacuum_over_the_bottom's": {"r²SCAN+rVV10": 0.0, "r²SCAN": 0.0, "PBEsol": 0.0, "LDA": 0.0, "HSE06": 0.0}, "about_the_edges": "Against the vacuum beside each face. The film's own edges are its last filled and first empty levels, wherever in the film they lie. The crystal's edges are those of the bulk, placed by the mean potential at the middle layers' cations, so they leave out surface states and confinement.", "the_film's_own_edges": {"r²SCAN+rVV10": {"top": {"ionisation_energy": 7.4, "electron_affinity": 3.21}, "bottom": {"ionisation_energy": 7.4, "electron_affinity": 3.21}, "gap": 4.19}, "one-shot HSE06": {"top": {"ionisation_energy": 8.14, "electron_affinity": 2.79}, "bottom": {"ionisation_energy": 8.14, "electron_affinity": 2.79}, "gap": 5.35}, "HSE06": {"top": {"ionisation_energy": 8.11, "electron_affinity": 2.86}, "bottom": {"ionisation_energy": 8.11, "electron_affinity": 2.86}, "gap": 5.25}}, "the_crystal's_edges": {"r²SCAN+rVV10": {"top": {"ionisation_energy": 7.68, "electron_affinity": 3.11}, "bottom": {"ionisation_energy": 7.68, "electron_affinity": 3.11}, "gap": 4.57}, "one-shot HSE06": {"top": {"ionisation_energy": 8.43, "electron_affinity": 2.64}, "bottom": {"ionisation_energy": 8.43, "electron_affinity": 2.64}, "gap": 5.8}, "HSE06": {"top": {"ionisation_energy": 8.43, "electron_affinity": 2.71}, "bottom": {"ionisation_energy": 8.43, "electron_affinity": 2.71}, "gap": 5.71}}}, "r²SCAN+rVV10_structure": {"about": "Coordinations are Hoppe's effective ones, with their weighted bond lengths. An anion's charge is Bader's, with its hydrogens'. A face's anions are those down to 1.2 Å under its outer layer of cations.", "space_group_within_0.05_A": "Pc", "its_cut_leaves_two_like_faces": true, "the_crystal": {"coordination": 6.8, "bond_A": 2.139, "bader_charge_e": 2.67, "anions": ["4 O on 3 cations at 2.11 Å, -1.33 e", "4 O on 4 cations at 2.18 Å, -1.34 e"]}, "layers_of_cations_from_the_top": {"coordination": [5.4, 6.8, 6.8, 6.8, 6.8, 6.8, 6.8, 5.4], "bond_A": [2.08, 2.136, 2.144, 2.14, 2.14, 2.144, 2.136, 2.08], "bader_charge_e": [2.57, 2.66, 2.67, 2.67, 2.67, 2.67, 2.66, 2.57]}, "spacings_between_them_A": [2.264, 2.701, 2.333, 2.697, 2.333, 2.701, 2.264], "their_changes_from_the_crystal's_percent": [-3.4, 0.2, -0.5, 0.1, -0.5, 0.2, -3.4], "each_face's_anions_and_any_foreign_ones_inside": {"top": ["2 O on 2 cations at 1.98 Å, -1.23 e", "2 O on 4 cations at 2.22 Å, -1.37 e"], "bottom": ["2 O on 2 cations at 1.98 Å, -1.23 e", "2 O on 4 cations at 2.22 Å, -1.37 e"]}, "cell_A": [[5.061, 0.0, 0.0], [-0.019, 5.248, 0.0], [0.0, 0.0, 33.3]], "fractional_positions": {"O": "0.3921 0.8402 0.7895; 0.8933 0.6476 0.7891; 0.9807 0.2306 0.7348; 0.4771 0.2719 0.7348; 0.9920 0.7537 0.7168; 0.4894 0.7493 0.7167; 0.6061 0.1254 0.6631; 0.1094 0.3695 0.6624; 0.1162 0.8720 0.6395; 0.6131 0.6230 0.6388; 0.9937 0.2381 0.5818; 0.4902 0.2651 0.5818; 0.9938 0.7374 0.5693; 0.4903 0.7654 0.5692; 0.6064 0.1267 0.5115; 0.1088 0.3659 0.5106; 0.1088 0.8658 0.4894; 0.6064 0.6267 0.4885; 0.4903 0.2652 0.4308; 0.9938 0.2372 0.4307; 0.4902 0.7649 0.4182; 0.9937 0.7379 0.4182; 0.6130 0.1227 0.3612; 0.1161 0.3717 0.3605; 0.1094 0.8691 0.3376; 0.6060 0.6250 0.3369; 0.4893 0.2488 0.2833; 0.9919 0.2533 0.2832; 0.9806 0.7301 0.2652; 0.4770 0.7714 0.2652; 0.8930 0.1470 0.2109; 0.3919 0.3396 0.2105", "Zr": "0.7215 0.9323 0.7610; 0.7349 0.4575 0.6915; 0.7430 0.9669 0.6107; 0.7418 0.4685 0.5403; 0.7418 0.9684 0.4597; 0.7430 0.4666 0.3894; 0.7348 0.9570 0.3085; 0.7213 0.4318 0.2390", "Hf": "0.2197 0.5626 0.7583; 0.2363 0.0440 0.6918; 0.2430 0.5366 0.6104; 0.2415 0.0348 0.5407; 0.2415 0.5347 0.4593; 0.2430 0.0364 0.3896; 0.2362 0.5435 0.3082; 0.2196 0.0620 0.2417"}}, "notes_on_the_results": {"doubts": ["Any faces with which it leaves its phase are passed over, so its faces needn't be those that it has at other thicknesses.", "No barrier towards the lower film was calculated, so this one may only rest on a shoulder on the way there."]}, "run_times": ["a crystal's r²SCAN+rVV10 relaxation in VASP, with steps from PET-MAD, 5 runs (12 to 24 atoms): 246 to 776 s each on 16 vCPUs (AMD EPYC, Intel Xeon).", "a search of the faces with the learned potential PET-MAD, 2 runs (48 atoms): 128 to 174 s each on 16 vCPUs (AMD EPYC, Intel Xeon).", "a film's r²SCAN+rVV10 relaxation in VASP, with steps from PET-MAD, 3 runs (48 atoms): 415 to 659 s each on 16 vCPUs (AMD EPYC).", "relaxations with the learned potential PET-MAD, 5 runs (48 atoms): 40 to 80 s each on 8 vCPUs (AMD EPYC).", "a film's single points in VASP, in r²SCAN+rVV10, r²SCAN, PBEsol and the LDA, with Bader's charges by critic2 (48 atoms): 763 s on 16 vCPUs (Intel Xeon).", "a film's one-shot HSE06 single point in VASP, after one in r²SCAN+rVV10 (48 atoms): 513 s on 16 vCPUs (AMD EPYC).", "a film's HSE06 single point in VASP, after one in r²SCAN+rVV10 (48 atoms): 4,561 s on 32 vCPUs (AMD EPYC).", "a crystal's single points in VASP, in r²SCAN+rVV10, r²SCAN, PBEsol and the LDA, with Bader's charges by critic2 (12 atoms): 218 s on 8 vCPUs (AMD EPYC).", "a crystal's one-shot HSE06 single point in VASP, after one in r²SCAN+rVV10, 3 runs (12 atoms): 122 to 210 s each on 8 vCPUs (AMD EPYC).", "a crystal's HSE06 single point in VASP, after one in r²SCAN+rVV10 (12 atoms): 890 s on 16 vCPUs (AMD EPYC).", "a crystal's single points in VASP, in r²SCAN+rVV10, r²SCAN, PBEsol and the LDA, with Bader's charges by critic2, 2 runs (12 atoms): 169 to 322 s each on 16 vCPUs (AMD EPYC).", "a crystal's HSE06 single point in VASP, after one in r²SCAN+rVV10, 2 runs (12 atoms): 929 to 1,161 s each on 32 vCPUs (AMD EPYC)."]}